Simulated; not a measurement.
{"property": "core-level binding energies and their shifts (XPS)", "surface": "α-cristobalite SiO₂(101) with 4.9 single silanols per nm²", "species": "What this step leaves on the surface.", "step": "First ligand exchange, on α-cristobalite SiO₂(101) with 4.9 single silanols per nm²: HfI₄ binds at O–H and loses I as HI", "equation": "O–H* + HfI₄ → O–HfI₃* + HI", "notation": "A star marks what is bound to the surface.", "molecules": ["HfI₄, hafnium tetraiodide", "HI, hydrogen iodide"], "structure_from": "r²SCAN+rVV10 in our DFT code relaxed it, after a search with a learned potential. In that functional the step's energy is -0.75 eV, where a negative one is downhill. That doesn't show that the step occurs, and the product may have lower forms.", "series": ["Core levels after a step on several surfaces: HfI₄ binds at X–H and loses I as HI, changing the surface", "Core levels after a step on α-cristobalite SiO₂(101) with 4.9 single silanols per nm²: MI₄ binds at O–H and loses I as HI, changing the central atom M", "Core levels after a step on α-cristobalite SiO₂(101) with 4.9 single silanols per nm²: HfL₄ binds at O–H and loses L as HL, changing the ligand L"], "slab": "The slab was cut from the bulk crystal, with two sheets of tetrahedra. Its lowest layers are held at the bulk's places, and their cut bonds are capped with H. Its top was annealed with the learned potential PET-MAD-S 1.6, and r²SCAN+rVV10 then chose among several forms. Here its cell has 64 O, 32 Si, 15 H, Hf and 3 I in all, on 1.63 nm², which makes 0.61 of the added species per nm².", "definition": "A binding energy is the energy that takes one electron out of that atom's core shell, with the other electrons relaxed and the nuclei held, as in the main line of an X-ray photoelectron spectrum (XPS). It counts from the clean face's vacuum level, with the substrate's own lines held where they are on the clean face, as spectra are aligned in practice. A measured spectrum counts from the sample's Fermi level, and so lies several eV lower, so it's the distances between the lines here, the substrate's included, that compare with one. A shift is this line less the other, so that a positive one is a higher binding energy. Its initial-state part is the change in the depth of the shell's Kohn–Sham level without a hole, and its final-state part is the rest, which is negative where the hole is better screened. Satellites, multiplets and vibrations are left out.", "method": "Plane-wave PAW DFT in VASP 6.6.1, in r²SCAN, HSE06 and PBEsol, all on that one structure, with a cutoff of 450 eV, real-space projectors, Gaussian smearing of 0.05 eV, the Γ point, and the Coulomb kernel cut off across the vacuum. The PAW files are O, Si_GW, H, Hf_sv_GW and I. Each energy is the difference of two self-consistent total energies, with and without the hole (ΔSCF). The hole is spherical and has no spin, and the rest of the core is frozen. The runs have no spin. The electron leaves the slab. Our own classical correction turns the thin slab, with a hole in every cell, into a thick solid with one hole. It treats the hole as a charge in a layered dielectric (after Komsa and Pasquarello, Phys. Rev. Lett. 110, 095505, 2013), whose permittivity is the slab's own answer to a field in r²SCAN. With a hole the bands' fillings are held, with few or no empty bands, so VASP's warnings of too few bands and of their order are expected. The energy is minimised until a step gains under 3 meV, or for at most 16 steps (twice, if those still gain over 30), in PBEsol from the ground state's orbitals, and then in each other functional from the last one's. That aims at the state which grows out of the ground state, though where the hole pulls an empty level down, electrons can drift into it. Charges are Bader's, from critic2, and count the hole's own. They're only a rough guide to a shift, since a hole makes its atom's basin swell, and the border between two atoms of one element moves easily. So a species' gain of Bader electrons overstates what the hole draws from the slab, most of all where its atom is bonded to the surface. A bond here is a distance within about 0.4 Å of the sum of two covalent radii.", "scale": "The calculation gives only differences, so each functional is made to match one measured line of each element, which no shift depends on: Hf 4f7/2 at 14.2 eV from the Fermi level in hafnium (as given by the X-Ray Data Booklet), with HSE06 made to match r²SCAN on HfCl4 gas instead; I 3d5/2 at 627.56 eV in HI gas (as given by Beach, 1985); O 1s at 539.9 eV in H2O gas (as given by Ozaki et al., 2016); Si 2p3/2 at 107.1 eV in SiH4 gas (our estimate from the 107.3 eV that Ozaki et al., 2016 give for Si 2p, which we take for the doublet's centre). ", "known_errors": "Our lab check was on OH, water and small molecules on oxides, half of them on TiO₂. r²SCAN missed 14 measured shifts between two lines of one element in one sample by 0.30 eV on average, or 11% of their mean size (HSE06 by 0.31 eV and PBEsol by 0.29 eV), and by 1.1 at most, and had the right sign in 14 of the 14 of 0.2 eV or more. It missed 4 distances between lines of unlike elements by 0.34 eV on average, or 0.16% (HSE06 by 0.26 eV and PBEsol by 0.53 eV), and by 0.5 at most. That met our own marks. It had no case like this one, with such a species on this sort of substrate, so these values' errors may be larger. A transition metal's own line in a compound is less sure: r²SCAN missed 6 measured shifts of Ti, Cr, Fe and Co between gases by 0.45 eV on average, or 18% (HSE06 by 0.30 eV). The scale of Hf is set in a metallic crystal, and carries over to other materials less well. On such scales r²SCAN's binding energies of gases were off from measurements by -0.1 to +0.1 eV for Sn, -1.2 to -0.3 eV for Ti, -1.1 to -0.3 eV for Cr, +0.3 to +0.4 eV for Fe and +0.2 to +0.9 eV for Co (at most 0.3%), and no other element was tested. A distance between such a line and another element's has that error too, and shifts between like compounds should be surer. On the molecules by which we chose the PAW files, r²SCAN's shifts differed on average from those of all-electron PySCF, whose whole core relaxes, by 0.04 eV for Hf (2%; 3 molecules; 0.25 eV in the final-state part alone), 0.05 eV for I (1%; 3 molecules; 0.32 eV in the final-state part alone), 0.03 eV for O (2%; 8 molecules; 0.05 eV in the final-state part alone) and 0.18 eV for Si (7%; 6 molecules; 0.11 eV in the final-state part alone). In tests on a few insulators and semiconductors, a line moved by 0.03 eV on average and 0.16 at most with the holes twice as far apart, at the same coverage (21 holes, in PBEsol); by 0.03 eV on average and 0.10 at most with a thicker slab (9 holes, in PBEsol); by 0.01 eV on average and 0.08 at most with a finer k-mesh (15 holes, in PBEsol); by 0.03 eV on average and 0.13 at most with a cutoff of 600 eV and exact projectors (9 holes, in r²SCAN). Between our thin slabs of one compound, the distance of the substrate's own lines from each other varies by up to about 0.4 eV (0.7 in SrTiO₃). No shift of a surface species from a free molecule was checked against measurements, and such a one also has the error of the face's vacuum level. The lines are for this coverage, and include the field of the species in the other cells. In three PBEsol tests outside metals, a quarter of the coverage moved a line by 0.14 to 0.37 eV, or 14 to 27% of the species' change to the vacuum level. A line also depends on its structure: bonds 0.02 Å shorter moved one molecule's Hf 4f by 0.22 eV.", "substrate": {"about": "Its own lines are of a hole on one atom near the clean slab's middle, which is only 4 Å under its outermost atoms, moved by their initial-state shifts to the mean of that element's atoms there.", "binding_energy_eV": {"Si 2p3/2": {"r²SCAN": 108.64, "HSE06": 108.69, "PBEsol": 108.4}, "O 1s": {"r²SCAN": 537.97, "HSE06": 537.95, "PBEsol": 537.94}}, "electronic_permittivity_in_the_slab's_middle_in_r²SCAN": 2.2, "change_of_the_vacuum_level_from_the_clean_face's_in_r²SCAN_eV": 0.36}, "lines": [{"line": "Hf 4f7/2", "atom": "Hf1", "which_is": "Hf in HfI3, bonded to 3 I, and to 2 O of the surface", "atoms_like_it_with_itself": 1, "bond_lengths_ang": {"I": [2.71, 2.73, 2.77], "surface O": [1.91, 2.35]}, "height_over_the_clean_face's_outermost_heavy_atom_ang": 1.2, "binding_energy_eV": {"r²SCAN": 22.85, "HSE06": 22.9, "PBEsol": 22.47}, "shifts": [{"from": "free HfI4's Hf bonded to 4 I", "eV": {"r²SCAN": -0.44, "HSE06": -0.44, "PBEsol": -0.49}, "initial-state_part_in_r²SCAN_eV": -0.16, "final-state_part_in_r²SCAN_eV": -0.28}], "in_r²SCAN": {"bader_charge_without_and_with_the_hole_e": [2.24, 2.1], "species'_gain_of_bader_electrons_with_the_hole": 0.26, "correction_for_the_hole's_images_already_included_eV": 2.23}}, {"line": "I 3d5/2", "atom": "I2", "which_is": "I in HfI3, bonded to Hf", "atoms_like_it_with_itself": 3, "bond_lengths_ang": {"Hf": [2.77]}, "hydrogen_bonds": ["accepted from O, 2.60 Å from the H"], "height_over_the_clean_face's_outermost_heavy_atom_ang": 1.7, "binding_energy_eV": {"r²SCAN": 625.3, "HSE06": 625.35, "PBEsol": 625.33}, "shifts": [{"from": "free HfI4's I bonded to Hf", "eV": {"r²SCAN": -1.0, "HSE06": -0.99, "PBEsol": -0.99}, "initial-state_part_in_r²SCAN_eV": -0.49, "final-state_part_in_r²SCAN_eV": -0.51}], "in_r²SCAN": {"bader_charge_without_and_with_the_hole_e": [-0.54, 0.13], "species'_gain_of_bader_electrons_with_the_hole": 0.15, "range_of_the_like_atoms'_initial-state_shifts_from_this_one_eV": [-0.23, 0.22], "correction_for_the_hole's_images_already_included_eV": 2.22}}, {"line": "O 1s", "atom": "O3", "which_is": "surface O bonded to H and Si, and to Hf of the species", "atoms_like_it_with_itself": 1, "bond_lengths_ang": {"H": [0.98], "Si": [1.68], "species Hf": [2.35]}, "hydrogen_bonds": ["donated to O, 2.09 Å from the H"], "height_over_the_clean_face's_outermost_heavy_atom_ang": -0.1, "binding_energy_eV": {"r²SCAN": 539.15, "HSE06": 539.17, "PBEsol": 539.04}, "shifts": [{"from": "the substrate's own line", "eV": {"r²SCAN": 1.18, "HSE06": 1.22, "PBEsol": 1.09}, "initial-state_part_in_r²SCAN_eV": 1.28, "final-state_part_in_r²SCAN_eV": -0.1}], "in_r²SCAN": {"bader_charge_without_and_with_the_hole_e": [-1.49, -0.97], "correction_for_the_hole's_images_already_included_eV": 2.1}}, {"line": "O 1s", "atom": "O4", "which_is": "surface O bonded to Si, and to Hf of the species", "atoms_like_it_with_itself": 1, "bond_lengths_ang": {"Si": [1.62], "species Hf": [1.91]}, "height_over_the_clean_face's_outermost_heavy_atom_ang": -0.3, "binding_energy_eV": {"r²SCAN": 537.12, "HSE06": 537.11, "PBEsol": 537.14}, "shifts": [{"from": "the substrate's own line", "eV": {"r²SCAN": -0.85, "HSE06": -0.84, "PBEsol": -0.8}, "initial-state_part_in_r²SCAN_eV": 0.03, "final-state_part_in_r²SCAN_eV": -0.88}], "in_r²SCAN": {"bader_charge_without_and_with_the_hole_e": [-1.42, -0.83], "correction_for_the_hole's_images_already_included_eV": 2.11}}], "agreement_of_the_functionals": {"shifts_whose_sign_they_agree_on": 4, "shifts_whose_sign_they_disagree_on": 0, "their_mean_span": "0.06 eV, or 7% of the shifts' mean size"}, "clean_face's_top_atoms'_binding_energies_in_r²SCAN_eV": ["O bonded to H and Si, 0.3 Å deep: 538.52", "O bonded to 2 Si, 1.3 Å deep: 538.13", "O bonded to 2 Si, 1.9 Å deep: 538.04", "O bonded to 2 Si, 2.9 Å deep: 537.98"], "structure": {"about": "In Å, with z along the outward normal. The atoms with lines are numbered, and the rest of the species and the slab's nearest atoms follow.", "cell_ang": [[12.857, 0.0, 0.0], [-2.052, 12.692, 0.0], [0.0, 0.0, 21.0]], "atoms": ["Hf1 0.00 0.00 0.00", "I2 1.22 2.45 0.46", "O3 1.94 -0.26 -1.29", "O4 -1.01 -0.41 -1.57", "I 0.87 -2.23 1.30", "I -2.16 0.50 1.57", "H 2.23 -1.20 -1.32", "Si -1.44 -1.01 -3.02", "Si 2.33 0.59 -2.69", "O -0.98 0.07 -4.13", "O 2.56 -0.54 -3.81", "O -0.65 -2.41 -3.20", "O 1.01 1.45 -3.01", "H -1.11 3.07 -0.51", "O -3.00 -1.35 -3.19", "O 3.60 1.56 -2.55", "H 1.96 -3.57 -0.87", "O 2.31 -3.25 -1.71", "Si -0.19 1.49 -4.11", "O -1.81 3.24 -1.16", "O 4.73 -1.74 -2.97"]}, "run_times": ["the ground state of a slab in VASP, in PBEsol and then r²SCAN and then HSE06, with its answer to a field (115 atoms): 1,571 s on 16 vCPUs (AMD EPYC).", "a core hole of a slab in VASP, in PBEsol and then r²SCAN and then HSE06, 4 runs (115 atoms): 779 to 1,306 s each on 16 vCPUs (AMD EPYC)."]}